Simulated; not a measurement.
{"what": "The passage of one Re atom through monolayer 1H-MoTe₂ with one Mo vacancy.", "series": ["Metals through monolayer 1H-MoTe₂ with one Mo vacancy (the metal changes)", "Re through openings in monolayer 1H-MoTe₂ (the opening changes)", "Re through sheets with one metal vacancy (the sheet changes)"], "method": "Plane-wave PAW DFT in our DFT code, with a smooth cutoff about 450 eV, Gaussian smearing of 0.01 eV, a dipole correction and a search for lower electronic states at each minimum and top. Structures, and every value that names no other method, are from r²SCAN+rVV10 on Γ alone, at its own lattice constant. The values of HSE06+rVV10, rev-vdW-DF2, RPBE are single points at those structures, and not their own minima or saddles. HSE06's rVV10 has our DFT code's own fitted damping. RPBE has no dispersion. Each value under energies includes the change that r²SCAN+rVV10 gave on a Γ-centred 3×3 k-mesh. The periodic cell is neutral, with one guest, and the sheet free-standing, with no substrate, metal film or field. Energies are static, with no zero-point or thermal terms, and with collinear spin and no spin–orbit coupling.", "search": "The learned potential PET-MAD-S 1.6 proposed the structures: it dropped the atom on up to ten spots of each face (or of one, where they're alike) and put it at 16 random places in the sheet, all within 2.6 Å of the defect's middle, and relaxed 1 way through, of which 1 had its minima relaxed in DFT. The minima and tops given here were then relaxed in r²SCAN+rVV10, with every atom free and the cell fixed, the tops by a climbing elastic band. The atom was also dropped into the widest channel, and straight over the potential's best landing, in r²SCAN+rVV10 itself. The path is the lowest over all those hops, which may be joined through copies by symmetry. Hops that looked far lower than the highest weren't climbed. No path was tried on which the atom stays behind in place of one of the sheet's, so a lower route may exist.", "lab_check": "The barriers are unchecked, as we found no measured one for a metal's passage through a known opening. Against related measurements, mostly on supported sheets or bulk crystals, r²SCAN+rVV10 missed two of our marks. Taking a top under the free atom's energy plus 0.3 eV as passable, it gave 4 of 5 reported outcomes (3 of them inferred with DFT's help), but not the only one that was blocked, Au at bilayer silica. For K on graphene it gave a binding 46% (0.46 eV) stronger, and a height just over 7% lower, than those on graphite, against marks of 25% and 7%. It met our marks on 6 bond lengths in graphene's holes (1.2% off on average; 4 are EXAFS fits of N-doped carbon powders) and on adatoms' sites and magnetism (5 of 6 right, but not Co's site).", "known_errors": "The search can miss a lower path or minimum. A second one, with other random starts and twice the effort, moved 5 of 58 random cases' barriers by over 0.1 eV: one down by 0.4 eV (53%), and four up by 8 to 14%. Another learned potential led DFT to a barrier over 0.1 eV lower in 2 of 27 (by 4 to 5%), and to such a deeper minimum in 1 of 28 (by 7% of its binding). Cells about twice as large moved 10 barriers by 0.05 eV on average (1.5% of their mean, but 45% of the smallest), and their binding energies by up to 7%, though the cases that depend most on the k-mesh weren't among them. In 4 cases VASP, on the same structures, differed by up to 0.02 eV in the barrier (at most 8%) and up to 0.13 eV in the binding energy (29% of that one).", "definitions": "A minimum counts if the guest has pulled none of the sheet's atoms from its place and lies within 3.4 Å of the defect's axis, or else only where no other was found. A landing is the lowest such one that an atom dropped from that side relaxed into, which can lie within the sheet, or at which the proposed paths stopped at over 2.3 Å from the middle on that side, if the way from there has the same top. A barrier is the path's top over that landing, so it leaves out the energy to get away again afterwards. The binding energy is the free atom's and the empty sheet's, less that of the deepest minimum that counts, which needn't lie on the path. A height is over the sheet's middle plane, as that lies about the atom. The solid metal is hcp Re.", "empty_sheet": {"cell": "Te42Mo20", "unstrained_lattice_constant_A": 3.54, "faces_are_alike": true, "widest_straight_channel_radius_to_the_nuclei_A": 2.06, "cell_moment_muB": {"r²SCAN+rVV10": 4.0, "HSE06+rVV10": 4.0, "rev-vdW-DF2": 4.0, "RPBE": 4.0}, "highest_filled_and_lowest_empty_level_from_the_upper_vacuum_eV": {"r²SCAN+rVV10": [-4.87, -4.43], "HSE06+rVV10": [-5.09, -4.28]}, "about": "This is the lowest form that was found from starts near the plain cut. One whose atoms have hopped to other sites could be lower.", "largest_move_as_the_opening_relaxed_A": 0.32}, "free_atom_moment_muB": {"r²SCAN+rVV10": 5.0, "HSE06+rVV10": 5.0, "rev-vdW-DF2": 5.0, "RPBE": 5.0}, "outcome": "A trap lies on the path, out of which the atom has to climb about 4.3 eV in r²SCAN+rVV10, more than the barrier from above. In r²SCAN+rVV10 the opening holds the atom 8.8 eV more tightly than the perfect sheet does, so getting away costs more than passing.", "energies": {"barrier_from_above_eV": {"r²SCAN+rVV10": 0.45, "HSE06+rVV10": 0.67, "rev-vdW-DF2": 0.41, "RPBE": 0.42}, "binding_energy_eV": {"r²SCAN+rVV10": 10.25, "HSE06+rVV10": 10.25, "rev-vdW-DF2": 10.34, "RPBE": 9.23}, "top_over_the_free_atom_eV": {"r²SCAN+rVV10": -3.91, "HSE06+rVV10": -3.38, "rev-vdW-DF2": -4.42, "RPBE": -3.46}, "top_over_the_deepest_minimum_eV": {"r²SCAN+rVV10": 6.34, "HSE06+rVV10": 6.87, "rev-vdW-DF2": 5.92, "RPBE": 5.77}, "deepest_minimum_over_the_solid_metal_eV": {"r²SCAN+rVV10": -2.29}, "top_over_the_solid_metal_eV": {"r²SCAN+rVV10": 4.05}, "deepest_minimum_over_an_adatom_on_the_perfect_sheet_eV": {"r²SCAN+rVV10": -8.76, "HSE06+rVV10": -8.99, "rev-vdW-DF2": -8.81, "RPBE": -8.49}, "top_over_an_adatom_on_the_perfect_sheet_eV": {"r²SCAN+rVV10": -2.43, "HSE06+rVV10": -2.12, "rev-vdW-DF2": -2.89, "RPBE": -2.72}}, "agreement": {"barrier_from_above": "The 4 functionals span 0.26 eV (58% of r²SCAN+rVV10's value), and agree on the sign.", "binding_energy": "The 4 functionals span 1.11 eV (11% of r²SCAN+rVV10's value), and agree on the sign.", "top_over_the_free_atom": "The 4 functionals span 1.04 eV (27% of r²SCAN+rVV10's value), and agree on the sign."}, "landing_from_above": {"height_A": 1.44, "nearest_neighbours_A": {"Mo": [2.27, 3.21], "Te": [2.63, 2.65, 2.85, 2.96]}, "guest_hirshfeld_moment_muB": 0.05, "guest_bader_charge_e": -0.01, "sheet_bonds_opened": ["Mo–Te from 2.73 to 3.34 Å", "Mo–Te from 2.73 to 3.80 Å"], "largest_move_of_a_sheet_atom_A": 2.05, "cell_moment_muB": {"r²SCAN+rVV10": 1.0, "HSE06+rVV10": 1.0, "rev-vdW-DF2": 1.0, "RPBE": 1.0}, "highest_filled_and_lowest_empty_level_from_the_upper_vacuum_eV": {"r²SCAN+rVV10": [-4.77, -4.35], "HSE06+rVV10": [-5.09, -4.33]}}, "deepest_minimum": {"height_A": -0.0, "nearest_neighbours_A": {"Te": [2.68, 2.68, 2.69, 2.69, 2.69, 2.69]}, "guest_hirshfeld_moment_muB": 0.4, "guest_bader_charge_e": 0.19, "largest_move_of_a_sheet_atom_A": 0.28, "cell_moment_muB": {"r²SCAN+rVV10": 1.0, "HSE06+rVV10": 1.0, "rev-vdW-DF2": 1.0, "RPBE": 1.0}, "highest_filled_and_lowest_empty_level_from_the_upper_vacuum_eV": {"r²SCAN+rVV10": [-4.19, -3.9], "HSE06+rVV10": [-4.41, -3.8]}}, "top_of_the_path": {"height_A": 1.46, "nearest_neighbours_A": {"Mo": [2.38, 2.83], "Te": [2.49, 2.56, 2.87, 2.87]}, "guest_hirshfeld_moment_muB": 0.08, "guest_bader_charge_e": 0.09, "sheet_bonds_opened": ["Mo–Te from 2.73 to 4.30 Å"], "largest_move_of_a_sheet_atom_A": 0.99, "cell_moment_muB": {"r²SCAN+rVV10": 1.0, "HSE06+rVV10": 1.0, "rev-vdW-DF2": 1.0, "RPBE": 1.0}, "highest_filled_and_lowest_empty_level_from_the_upper_vacuum_eV": {"r²SCAN+rVV10": [-4.8, -4.42], "HSE06+rVV10": [-4.97, -4.37]}, "energy_of_bending_the_sheet_alone_eV": 3.57}, "path": {"about": "From above to below, in r²SCAN+rVV10, without the finer mesh. Energies count from the landing from above, and the images' include the smearing's entropy.", "steps": [{"minimum_eV": 0.0, "height_A": 1.44, "nearest_neighbours_A": {"Mo": [2.27, 3.21], "Te": [2.63, 2.65, 2.85, 2.96]}}, {"hop": "climbed", "top_eV": 0.39, "images_height_A": [1.44, 1.48, 1.46, 0.85, 0.41, 0.07, 0.01, 0.17], "images_eV": [0.0, 0.31, 0.39, -0.32, -1.35, -3.14, -3.8, -3.93], "images_cell_moment_muB": [1.0, 1.0, 1.0, 1.0, 3.0, 1.0, 1.0, 1.0]}, {"minimum_eV": -3.93, "height_A": 0.17, "nearest_neighbours_A": {"Mo": [2.64, 2.64], "Te": [2.66, 2.66, 2.69, 2.69, 2.88, 2.96]}}, {"hop": "climbed", "top_eV": -3.79, "images_height_A": [0.17, 0.02, -0.03, -0.1, -0.17], "images_eV": [-3.93, -3.78, -3.78, -3.85, -3.93], "images_cell_moment_muB": [1.0, 1.0, 1.0, 1.0, 1.0]}, {"minimum_eV": -3.93, "height_A": -0.17, "nearest_neighbours_A": {"Mo": [2.64, 2.64], "Te": [2.66, 2.66, 2.69, 2.69, 2.88, 2.96]}}, {"hop": "a copy of another by symmetry", "top_eV": 0.39, "images_height_A": [-0.17, -0.01, -0.07, -0.41, -0.85, -1.46, -1.48, -1.44], "images_eV": [-3.93, -3.8, -3.14, -1.35, -0.32, 0.39, 0.31, 0.0], "images_cell_moment_muB": [1.0, 1.0, 1.0, 3.0, 1.0, 1.0, 1.0, 1.0]}, {"minimum_eV": 0.0, "height_A": -1.44, "nearest_neighbours_A": {"Mo": [2.27, 3.21], "Te": [2.63, 2.65, 2.85, 2.96]}}], "crosses_this_far_from_the_axis_A": 1.7}, "structures": {"about": "Cartesian positions in Å, from r²SCAN+rVV10, of the guest and of 24 of the sheet's atoms about its way.", "cell": [[15.928, 3.065, 0.0], [-10.619, 12.261, 0.0], [0.0, 0.0, 18.0]], "empty": ["Te 1.80 -1.00 1.67", "Te 1.80 -1.00 -1.67", "Mo -1.86 3.22 0.00", "Te 0.00 1.91 1.51", "Te 0.00 1.90 -1.51", "Te -1.76 5.14 1.86", "Te -1.76 5.14 -1.86", "Mo 3.71 -0.03 0.00", "Te 5.37 -1.05 1.85", "Te 5.37 -1.05 -1.85", "Mo 1.85 3.23 0.00", "Te 3.54 2.03 1.79", "Te 3.54 2.03 -1.79", "Te 1.76 5.15 1.86", "Te 1.76 5.15 -1.86", "Mo 5.31 3.07 0.00", "Mo -1.83 -3.14 0.00", "Te 0.00 -4.06 -1.80", "Mo -3.72 -0.03 0.00", "Te -1.80 -1.00 1.67", "Te -1.80 -1.00 -1.67", "Te -3.55 2.03 1.79", "Te -3.55 2.03 -1.79", "Mo 1.83 -3.14 0.00"], "landing_from_above": ["Re 1.38 2.05 1.28", "Te 1.81 -0.79 2.00", "Te 1.80 -0.91 -1.50", "Mo -1.53 3.21 -0.19", "Te -0.44 0.74 -0.13", "Te -0.02 2.41 -2.50", "Te -1.67 5.06 1.73", "Te -1.81 5.24 -1.92", "Mo 3.69 0.06 0.25", "Te 5.42 -1.06 1.99", "Te 5.29 -1.00 -1.67", "Mo 1.59 3.36 -0.57", "Te 3.85 2.00 2.18", "Te 3.62 2.03 -1.73", "Te 1.65 4.85 1.72", "Te 1.86 5.49 -2.18", "Mo 5.35 3.10 0.11", "Mo -1.84 -3.17 0.03", "Te 0.06 -4.03 -1.68", "Mo -3.77 -0.09 -0.04", "Te -1.85 -1.05 1.71", "Te -2.04 -1.18 -1.87", "Te -3.33 2.06 1.65", "Te -3.51 2.05 -1.78", "Mo 1.76 -2.97 0.18"], "deepest_minimum": ["Re 0.00 0.01 0.00", "Te 1.76 -1.02 1.75", "Te 1.76 -1.02 -1.75", "Mo -1.80 3.08 0.00", "Te 0.00 2.04 1.76", "Te 0.00 2.04 -1.76", "Te -1.77 5.11 1.80", "Te -1.77 5.11 -1.80", "Mo 3.57 0.02 0.00", "Te 5.31 -1.02 1.80", "Te 5.31 -1.02 -1.80", "Mo 1.80 3.08 0.00", "Te 3.55 2.05 1.81", "Te 3.55 2.05 -1.81", "Te 1.77 5.11 1.80", "Te 1.77 5.11 -1.80", "Mo 5.31 3.07 0.00", "Mo -1.77 -3.10 0.00", "Te 0.00 -4.10 -1.81", "Mo -3.56 0.02 0.00", "Te -1.76 -1.02 1.75", "Te -1.76 -1.02 -1.75", "Te -3.55 2.05 1.80", "Te -3.55 2.05 -1.80", "Mo 1.77 -3.11 0.00"], "top_of_the_path": ["Re 1.89 1.89 1.39", "Te 1.92 -0.88 2.12", "Te 1.78 -0.82 -1.42", "Mo -1.96 3.13 -0.35", "Te -0.48 1.33 0.85", "Te -0.22 2.24 -2.41", "Te -1.76 4.98 1.61", "Te -1.83 5.25 -2.01", "Mo 3.77 0.06 0.35", "Te 5.53 -1.11 2.00", "Te 5.28 -0.97 -1.66", "Mo 1.33 3.23 -0.50", "Te 4.24 1.96 2.39", "Te 3.54 2.04 -1.57", "Te 1.70 4.73 1.76", "Te 1.86 5.31 -2.10", "Mo 5.46 3.06 0.15", "Mo -1.83 -3.08 0.08", "Te 0.08 -3.97 -1.63", "Mo -3.67 0.03 -0.12", "Te -1.94 -1.03 1.86", "Te -1.75 -1.01 -1.69", "Te -3.59 2.09 1.63", "Te -3.74 2.01 -2.02", "Mo 1.84 -2.96 0.23"]}, "run_times": ["relaxation with r²SCAN+rVV10 in our DFT code (3 atoms): 9 s on 8 vCPUs (AMD EPYC).", "starting structures, relaxed by the learned potential PET-MAD-S 1.6 (62 atoms): 40 s on 4 vCPUs (AMD EPYC).", "r²SCAN+rVV10 relaxations in our DFT code, with searches for lower electronic states, 27 runs (62 to 63 atoms): 270 to 5,887 s each on 16 vCPUs (AMD EPYC, Intel Xeon, Intel Xeon Platinum 8488C).", "a search for resting places and paths, by the learned potential PET-MAD-S 1.6 (63 atoms): 160 s on 8 vCPUs (AMD EPYC).", "r²SCAN+rVV10 climbing elastic band in our DFT code, with a search for lower electronic states at its top, 2 runs (63 atoms): 1,680 to 3,487 s each on 16 vCPUs (Intel Xeon).", "single points in our DFT code, with searches for lower electronic states, by r²SCAN+rVV10, rev-vdW-DF2, RPBE, 5 runs (1 to 63 atoms): 41 to 1,377 s each on 16 vCPUs (AMD EPYC, Intel Xeon).", "HSE06+rVV10 single point in our DFT code, started from r²SCAN+rVV10's, with searches for lower electronic states, 3 runs (63 atoms): 42 to 123 s each on one H100.", "single points in our DFT code, with searches for lower electronic states, by r²SCAN+rVV10 (62 atoms): 1,116 s on 16 vCPUs (Intel Xeon).", "HSE06+rVV10 single point in our DFT code, started from r²SCAN+rVV10's, with searches for lower electronic states, 2 runs (1 to 62 atoms): 19 to 86 s each on one H200.", "r²SCAN+rVV10 relaxation of the solid metal in our DFT code (2 atoms): 11 s on 8 vCPUs (AMD EPYC)."]}